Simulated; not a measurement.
{"formula": "ScIrGa3", "space_group": "Pm-3m", "property": "relaxed structure and formation energy", "method": {"name": "r²SCAN", "program": "dft", "known_error": "On alloys and other crystals with few anions or none in our tests, it missed measured formation enthalpies by 0.05 eV per atom and volumes by 1.5% on average. Its competing phases and elements may have used any of our builds. Put on one zero, their energies agreed within 0.13 meV per atom in nine of ten, but about one magnetic run in fifty ended in another state."}, "notes": ["A learned potential took the relaxation's first steps, and DFT finished it. No distortion of lower symmetry was looked for, except any that an order of spins or orbitals brings, so the crystal may be unstable against one.", "The values with spin–orbit coupling rest on a further run, with no atom moved. All the others leave it out.", "The hull is built from a list of measured and predicted phases of these elements, in the same method. Most of those were relaxed by a learned potential and then loosely by DFT, which in a few left the potential's cell as it was.", "In our tests the cohesive energies of 22 transition metals missed by 0.4 eV per atom on average, and a compound carries its elements' errors in proportion.", "The states at the Fermi level are averaged over about 0.1 eV.", "A label such as Ga1 counts that element's sites, in the structure's order.", "The formation energy is relative to hcp Sc (ferromagnetic in r²SCAN, unlike the real metal; the moments lower that metal by about 40 meV per Sc atom), fcc Ir and α-Ga.", "Our list of phases has no other structure of this formula, so none was compared."], "structure": {"cell": {"a": 6.228}, "sites": [["Sc", "3c", 0, 0.5, 0.5], ["Ir", "3d", 0.5, 0, 0], ["Ga", "1b", 0.5, 0.5, 0.5], ["Ga", "8g", 0.2181, 0.2181, 0.2181]], "relaxed_in": "r²SCAN", "before_relaxation": {"source": "a calculated one from the Alexandria database", "space_group": "Pm-3m", "cell": {"a": 6.281}, "sites": [["Sc", "3c", 0, 0.5, 0.5], ["Ir", "3d", 0.5, 0, 0], ["Ga", "1b", 0.5, 0.5, 0.5], ["Ga", "8g", 0.2189, 0.2189, 0.2189]]}}, "values": {"formation_energy_eV_per_atom": -0.701, "energy_above_hull_meV_per_atom": 20, "cohesive_energy_eV_per_atom": 4.63, "band_gap_eV": 0.0, "states_at_fermi_level_per_eV_per_atom": 0.37, "unenhanced_sommerfeld_coefficient_mJ_per_K2_per_mol_of_atoms": 0.86, "density_g_per_cm3": 9.2, "volume_Å3_per_atom": 16.11, "magnetic_order": "none", "formation_energy_with_spin_orbit_eV_per_atom": -0.696, "band_gap_with_spin_orbit_eV": 0.0, "states_at_fermi_level_with_spin_orbit_per_eV_per_atom": 0.38, "dimensions_of_bonding": 3, "is_polar": false, "nearest_neighbours_Å": {"Ir–Ga": 2.6, "Ga–Ga": 2.72, "Sc–Ga": 2.83}, "neighbours": {"Sc": "10 Ga (8 at 2.83 and 2 at 3.11 Å) and 4 Ir at 3.11 Å", "Ir": "8 Ga at 2.60 Å and 4 Sc at 3.11 Å [cuboctahedron]", "Ga1": "8 Ga at 3.04 Å and 6 Sc at 3.11 Å", "Ga2": "3 Ir at 2.60 Å, 4 Ga (3 at 2.72 and 1 at 3.04 Å) and 3 Sc at 2.83 Å"}, "lowest_mixture_of_other_formulas": [{"formula": "Sc2Ir3Ga9", "space_group": "Cmcm", "share_of_atoms": 0.7, "formation_energy_eV_per_atom": -0.663, "structure_is_by_analogy": true}, {"formula": "Sc3IrGa5", "space_group": "P-62m", "share_of_atoms": 0.2, "formation_energy_eV_per_atom": -0.812, "structure_is_by_analogy": true}, {"formula": "Sc6Ir5Ga7", "space_group": "P6_3/mcm", "share_of_atoms": 0.1, "formation_energy_eV_per_atom": -0.943, "structure_is_from": "OQMD"}], "energy_above_that_mixture_meV_per_atom": 20}, "notes_on_the_results": {"notes": ["The relaxed crystal is itself among the listed phases, one from Alexandria.", "No lower state came from starting with parallel or opposed spins."]}, "run_times": {"relaxation_and_ground_state": ["The learned potential PET-MAD, first guess at the structure, which DFT may not use (15 atoms): 13 s on 4 vCPUs (AMD EPYC).", "r²SCAN single point, 7 runs (15 atoms): from 7 s (128 k-points, light settings) to 21 s (128 k-points, spin-polarised, light settings) on 4 vCPUs (AMD EPYC), summing to 1.7 min.", "r²SCAN single point, 2 runs (30 atoms, spin-polarised, light settings): 19 s (4×4×4 k-mesh) and 27 s (64 k-points) on 16 vCPUs (AMD EPYC).", "r²SCAN relaxation (15 atoms, 256 k-points, 4 steps): 7 s on 16 vCPUs (AMD EPYC).", "r²SCAN single point with band energies (15 atoms, 256 k-points, bands at 44 k-points): 21 s on 4 vCPUs (AMD EPYC).", "r²SCAN single point with density of states (15 atoms, 5×5×5 k-mesh, 10×10×10 k-mesh for the density of states): 20 s on 4 vCPUs (AMD EPYC).", "r²SCAN+SOC single point with density of states (15 atoms, 5×5×5 k-mesh, 10×10×10 k-mesh for the density of states): 20 s on 16 vCPUs (AMD EPYC).", "Together these used 30 vCPU-minutes."]}}